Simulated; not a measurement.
{"formula": "SnGeSe3", "space_group": "P2_1/c", "property": "spin–orbit splittings at the band edges", "method": {"name": "r²SCAN with spin–orbit coupling", "program": "dft", "known_error": "In our tests on 11 semiconductors with no atom heavier than tellurium, r²SCAN's split-off energies were typically 5% under the measured ones (in Carrier and Wei, arXiv:cond-mat/0403409), while its gaps are usually too narrow, and its spin splittings have had only one test against measurement (Sakano et al., arXiv:1205.3005)."}, "notes": ["The bands, and so the gap, were made self-consistent with spin–orbit coupling, with no atom moved.", "The crystal has an inversion, which with time reversal keeps every level twofold, so no band's spins are split.", "Coordinates of k are in the reciprocal axes of the conventional cell."], "caution": "The crystal's structure or ground state is in some doubt; see the notes after the results.", "values": {"r²SCAN_gap_without_the_coupling_eV": 1.06, "r²SCAN_gap_with_the_coupling_eV": 1.06, "valence_top_at": "zone-boundary point k = (0.5, 0, 0)", "conduction_bottom_at": "Γ", "valence_spin_splitting_meV": 0, "valence_spin_splitting_coefficient_α_eV_Å": 0, "conduction_spin_splitting_meV": 0, "conduction_spin_splitting_coefficient_α_eV_Å": 0}, "structure": {"cell": {"a": 7.493, "b": 10.452, "c": 7.269, "beta": 105.01}, "sites": [["Sn", "4e", 0.1272, 0.0906, 0.2505], ["Ge", "4e", 0.3201, 0.7041, 0.5055], ["Se", "4e", 0.0416, 0.683, 0.9378], ["Se", "4e", 0.2256, 0.495, 0.4031], ["Se", "4e", 0.4854, 0.2031, 0.674]], "relaxed_in": "r²SCAN+rVV10", "starting_structure": "a calculated one from the Open Quantum Materials Database"}, "ground_state": {"method": "r²SCAN+rVV10", "program": "dft", "energy_above_hull_meV_per_atom": 7, "magnetic_order": "none"}, "notes_on_the_results": {"notes": ["Without the coupling, neither edge is a threefold level that lies clear of the other bands, so no split-off energy is given.", "The remaining notes are on the crystal's structure and ground state.", "At its size, the gap in r²SCAN+rVV10 is typically 20 to 40% too narrow, by our tests, and can be under half the real one."]}, "run_times": {"this_property": ["r²SCAN single point (20 atoms, 20 k-points): 15 s on 4 vCPUs (AMD EPYC).", "r²SCAN single point (20 atoms, 90 k-points): 16 s on 16 vCPUs (AMD EPYC).", "r²SCAN single point with band energies, 2 runs (20 atoms, 20 k-points): 13 s (bands at 21 k-points) and 25 s (bands at 70 k-points) on 16 vCPUs (AMD EPYC).", "r²SCAN+SOC single point with band energies (20 atoms, 20 k-points, with a search for the band edges over many further k-points): 34 s on 16 vCPUs (AMD EPYC).", "Together these used 24 vCPU-minutes."]}}